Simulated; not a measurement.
{"formula": "CaNiPdO4", "space_group": "Imma", "property": "phonon spectrum", "method": {"name": "harmonic phonons by finite displacements in r²SCAN+U", "program": "Our DFT code for the forces and phonopy 4.13 for the dynamical matrices, with our own scripts for the force constants, their interpolation and the sums", "known_error": "In our tests of r²SCAN, 11 of 136 crystals with a measured structure had an imaginary mode, and in 7 crystals whose lowest mode was at 20i to 73i cm⁻¹, VASP's lay within 9 cm⁻¹ of it. Those tests had phonopy's usual interpolation, and not this one, which hasn't been tested against measurement. It's least sure for the softest sound waves, which it can make too stiff or too soft, above all in layers, chains or molecules."}, "notes": ["The force constants are from frozen waves at 5 distinct wavevectors, on a superlattice that is at least 12 Å across.", "The LO–TO splitting is from Born charges and ε∞ found by perturbation theory in our DFT code with PBEsol+U, on the crystal as relaxed in PBEsol+U, with a U of 6.2 eV on Ni, so the longitudinal modes and the highest frequency are less sure than the rest.", "The optical frequencies at Γ are without the shift of the longitudinal modes.", "The zone's boundary is listed only where a wave doubles the cell.", "A negative frequency is an imaginary one.", "Wavevectors q are in the reciprocal axes of the conventional cell.", "The remaining notes are on the crystal's structure and ground state.", "In our tests on oxides of divalent Mn or Ni, the gap in r²SCAN with a U was mostly too narrow, by up to 1.8 eV.", "r²SCAN+U can choose the wrong magnetic order, or give one to a crystal that really has none."], "caution": "Some of these results are doubtful; see the notes after them.", "values": {"has_imaginary_modes": true, "most_imaginary_frequency_cm-1": -56, "most_imaginary_at": "q = (0, 0, 1)", "highest_frequency_cm-1": 676, "optical_frequencies_at_gamma_cm-1": [149, 153, 167, 170, 176, 177, 178, 199, 203, 211, 236, 243, 254, 293, 295, 301, 340, 348, 353, 376, 410, 419, 425, 436, 446, 460, 479, 481, 482, 482, 517, 536, 570, 577, 591, 592, 596, 617, 645], "highest_longitudinal_frequency_at_gamma_cm-1": 676, "frequencies_at_zone_boundary_cm-1": {"q = (0, 0, 1)": [-56, 62, 119, 121, 170, 175, 186, 189, 192, 198, 201, 202, 240, 242, 251, 278, 285, 295, 322, 328, 335, 370, 372, 384, 394, 407, 410, 453, 466, 478, 479, 487, 524, 539, 542, 560, 591, 592, 597, 598, 618, 656], "q = (1/2, 0, 1/2)": [52, 57, 113, 122, 145, 151, 183, 191, 192, 207, 208, 215, 218, 241, 255, 274, 277, 288, 323, 334, 338, 372, 378, 390, 404, 417, 443, 444, 465, 476, 479, 485, 514, 518, 549, 567, 574, 579, 590, 595, 650, 658], "q = (0, 1/2, 1/2)": [61, 75, 109, 117, 137, 162, 175, 190, 198, 198, 204, 206, 235, 236, 247, 258, 264, 293, 301, 324, 332, 360, 394, 395, 397, 415, 428, 460, 464, 479, 485, 499, 539, 543, 559, 562, 570, 581, 606, 618, 633, 635], "q = (1/2, 1/2, 0)": [64, 64, 124, 124, 177, 177, 186, 186, 187, 187, 208, 208, 221, 221, 252, 252, 282, 282, 326, 326, 362, 362, 373, 373, 410, 410, 430, 430, 486, 486, 499, 499, 533, 533, 567, 567, 577, 577, 602, 602, 625, 625]}, "dispersion_cm-1": {"(ζ, 0, 0)": {"ζ = 0": [0, 0, 0, 150, 153, 167, 176, 176, 177, 178, 199, 203, 211, 236, 254, 274, 293, 295, 301, 340, 348, 376, 383, 410, 419, 425, 444, 446, 460, 479, 481, 482, 482, 517, 536, 570, 577, 591, 592, 617, 645, 646], "ζ = 1/2*": [31, 86, 119, 128, 156, 161, 162, 180, 191, 195, 197, 213, 230, 261, 265, 268, 269, 285, 323, 335, 338, 373, 388, 391, 403, 416, 421, 456, 463, 479, 479, 486, 513, 518, 548, 569, 573, 574, 593, 614, 631, 654], "ζ = 1": [-56, 62, 119, 121, 170, 175, 186, 189, 192, 198, 201, 202, 240, 242, 251, 278, 285, 295, 322, 328, 335, 370, 372, 384, 394, 407, 410, 453, 466, 478, 479, 487, 524, 539, 542, 560, 591, 592, 597, 598, 618, 656]}, "(0, ζ, 0)": {"ζ = 0": [0, 0, 0, 149, 153, 167, 170, 176, 178, 188, 199, 203, 211, 236, 243, 254, 293, 295, 301, 340, 348, 353, 376, 410, 419, 436, 437, 446, 460, 479, 481, 482, 517, 536, 548, 570, 591, 592, 596, 615, 617, 645], "ζ = 1/2*": [36, 91, 109, 128, 138, 171, 178, 182, 183, 186, 209, 214, 218, 239, 249, 265, 269, 291, 301, 329, 330, 371, 382, 397, 401, 409, 425, 461, 464, 482, 482, 507, 529, 559, 560, 561, 572, 588, 600, 614, 626, 631], "ζ = 1": [-56, 62, 119, 121, 170, 175, 186, 189, 192, 198, 201, 202, 240, 242, 251, 278, 285, 295, 322, 328, 335, 370, 372, 384, 394, 407, 410, 453, 466, 478, 479, 487, 524, 539, 542, 560, 591, 592, 597, 598, 618, 656]}, "(0, 0, ζ)": {"ζ = 0": [0, 0, 0, 149, 153, 167, 170, 176, 177, 178, 199, 203, 215, 236, 243, 254, 293, 295, 329, 340, 348, 353, 376, 410, 421, 425, 436, 446, 460, 481, 482, 482, 503, 517, 536, 570, 577, 592, 596, 597, 645, 676], "ζ = 1/2*": [40, 55, 103, 108, 125, 174, 175, 178, 192, 197, 200, 213, 216, 243, 249, 285, 291, 295, 309, 332, 340, 356, 388, 397, 408, 408, 421, 457, 469, 473, 481, 485, 521, 523, 537, 569, 577, 594, 594, 595, 640, 665], "ζ = 1": [-56, 62, 119, 121, 170, 175, 186, 189, 192, 198, 201, 202, 240, 242, 251, 278, 285, 295, 322, 328, 335, 370, 372, 384, 394, 407, 410, 453, 466, 478, 479, 487, 524, 539, 542, 560, 591, 592, 597, 598, 618, 656]}}, "density_of_states": {"bin_width_cm-1": 40, "percent_of_modes": [1, 3, 4, 5, 11, 8, 8, 6, 5, 7, 7, 6, 7, 6, 10, 5, 2], "percent_imaginary": 0.1}, "mean_frequency_cm-1": null, "zero_point_energy_meV_per_atom": null, "vibrational_entropy_J_per_K_mol_atoms": null, "isochoric_heat_capacity_J_per_K_mol_atoms": null}, "structure": {"cell": {"a": 6.092, "b": 6.129, "c": 9.197}, "sites": [["Ca", "4e", 0, 0.25, 0.6368], ["Ni", "4c", 0.25, 0.25, 0.25], ["Pd", "4a", 0, 0, 0], ["O", "8h", 0, 0.0265, 0.2183], ["O", "8i", 0.2149, 0.25, 0.0161]], "relaxed_in": "r²SCAN+U (U = 2.4 eV on Ni)", "starting_structure": "a calculated one from the Alexandria database"}, "ground_state": {"method": "r²SCAN+U", "program": "our DFT code", "energy_above_hull_meV_per_atom": 66, "magnetic_order": "antiferromagnetic"}, "notes_on_the_results": {"notes": ["For the interpolation, each force constant, apart from the dipoles' part, which is summed by Ewald's method, is shared among its pair's periodic images, with weights that fall as the seventh power of their distance, and the shares are then adjusted to meet Born and Huang's conditions of rotational invariance and zero stress. That leaves the modes at the superlattice's own wavevectors as they were calculated.", "There are imaginary modes at 1 of the 5 wavevectors that were calculated. The lowest calculated mode is 56i cm⁻¹ at the zone-boundary point q = (0, 0, 1). It has 42% of its kinetic energy on O, 36% on Ni and 22% on Ca, and moves the atoms mostly along a. O moves furthest. So the crystal would distort at 0 K, unless zero-point motion prevents it. Heat can make such a structure stable, which harmonic phonons can't show.", "The sums over the modes don't count as values, since they need every mode to be real. With every imaginary mode taken as a real one of the same size, the sums over the zone give a mean frequency of 356 cm⁻¹, a zero-point energy of 66.1 meV per atom, and at 298 K an entropy of 18.5 and a heat capacity of 19.2 J/(K·mol of atoms).", "The forces are those of its calculated antiferromagnetic order at 0 K.", "The dispersion's lines are in the reciprocal axes of the conventional cell, and run from Γ up to the wave that doubles the primitive cell. A point with * is interpolated, which is least sure for the lowest branches, and can make a real mode imaginary, or an imaginary one real. At ζ = 0 the longitudinal modes have their shift for that direction."]}, "run_times": {"this_property": ["Our DFT code, r²SCAN+U single point, 65 runs (spin-polarised): from 42 s (28 atoms, 192 k-points) to 5.4 min (56 atoms, 96 k-points) on 16 vCPUs (AMD EPYC), summing to 3.7 h.", "Our DFT code, PBEsol+U single point (28 atoms, 24 k-points, spin-polarised): 21 s on 4 vCPUs (AMD EPYC).", "Our DFT code, PBEsol+U single point, 2 runs (28 atoms, spin-polarised): 19 s (128 k-points) and 22 s (120 k-points) on 16 vCPUs (AMD EPYC).", "Our DFT code, PBEsol+U relaxation (28 atoms, 72 k-points, spin-polarised, 6 steps): 27 s on 16 vCPUs (AMD EPYC).", "Our DFT code, PBEsol+U single point with band energies, 2 runs (28 atoms, 120 k-points, spin-polarised): 28 s (bands at 30 k-points) and 44 s (bands at 103 k-points) on 16 vCPUs (AMD EPYC).", "Our DFT code, PBEsol+U DFPT permittivity and Born charges with their ground state (28 atoms, 120 k-points, further k-points of its own for the field's response, spin-polarised): 3.4 min on 16 vCPUs (AMD EPYC).", "phonopy, phonon spectrum and thermal properties from given force constants (14 atoms): 7 s on 4 vCPUs (AMD EPYC).", "phonopy, phonon spectrum and thermal properties from given force constants (14 atoms): 79 s on 1 vCPU (Intel Xeon).", "phonopy, phonon density of states from given force constants (14 atoms): 34 s on 1 vCPU (Intel Xeon).", "phonopy, phonon dispersion from given force constants (14 atoms): 1 s on 1 vCPU (Intel Xeon).", "Together these used 61 vCPU-hours."]}}